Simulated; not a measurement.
{"formula": "SbTe", "space_group": "P-3m1", "property": "Seebeck coefficient against doping and temperature", "of": {"carriers": "holes"}, "method": {"name": "Boltzmann equation at a constant relaxation time, on r²SCAN's bands with spin–orbit coupling and without rVV10", "program": "The DFT code and BoltzTraP2 26.3.1", "known_error": "In our tests on six undoped semimetals at 300 K, it had the wrong sign in four, and missed the measured coefficients by 9 to 177 μV/K. In later tests with the DFT code on ScAs and WSi₂, whose bands overlap by over 1 eV, it had the right signs, and missed their small coefficients by up to 7 μV/K. Our only test on a doped crystal whose bands overlap by over 0.1 eV in r²SCAN was Cu₃SbSe₄, which is really a semiconductor, and there it missed measured coefficients by up to 340 μV/K. Our checks add no k-points between the lines that a note describes, so a value can occasionally be off by several times what they show, above all where many bands cross near an edge, as in a supercell."}, "notes": ["Each mass is that of one parabolic band with as many holes and the same conductivity or Seebeck coefficient. Those are of the holes alone, and count the undoped crystal's own among them.", "The values without an axis are for grains of all orientations side by side.", "While one sign of carrier conducts, the coefficient depends on how the relaxation time changes with energy, and not on its length. The second set of values has scattering in proportion to the density of states, which in doped crystals missed measurements by more, nearly always falling short, and sometimes had the wrong sign. Among undoped semimetals it had the measured sign in CoSi, NbP, NbAs, TaAs and ScAs, but on r²SCAN's bands not in Fe₂VAl.", "Doping only moves the Fermi level in the static crystal's bands, which is crude at 10²¹ per cm³. Phonon drag and polarons are left out, and whether the crystal can be so doped or so heated isn't calculated."], "caution": "Some of these results are doubtful; see the notes after them.", "values": {"net_doping_per_cm3": [1e+18, 1e+19, 1e+20, 1e+21], "seebeck_coefficient_microvolt_per_K": {"300 K": [72, 76, 60, 9], "600 K": [60, 68, 85, 31], "900 K": [null, null, 64, 58]}, "seebeck_coefficient_with_scattering_by_density_of_states_microvolt_per_K": {"300 K": [0, 5, -12, -17], "600 K": [-8, -8, -2, -20], "900 K": [0, -1, 0, -15]}, "seebeck_coefficient_by_axis_microvolt_per_K": {"a": {"300 K": [62, 67, 61, 10], "600 K": [51, 59, 82, 28], "900 K": [8, 15, 61, 52]}, "c": {"300 K": [134, 123, 58, 8], "600 K": [118, 122, 101, 44], "900 K": [null, null, null, null]}}, "conductivity_over_relaxation_time_1e18_per_ohm_m_s": {"300 K": [6.2, 6.9, 14, 34], "600 K": [7.7, 8.0, 12, 34], "900 K": [11, 11, 13, 34]}, "conductivity_over_relaxation_time_by_axis_1e18_per_ohm_m_s": {"a": {"300 K": [8.0, 8.8, 17, 41], "600 K": [10, 10, 15, 41], "900 K": [14, 14, 16, 41]}, "c": {"300 K": [2.7, 3.2, 7.8, 20], "600 K": [3.1, 3.4, 6.2, 20], "900 K": [4.8, 4.9, 6.3, 21]}}, "undoped_seebeck_coefficient_microvolt_per_K": {"300 K": 71, "600 K": 59, "900 K": null}, "undoped_seebeck_coefficient_with_scattering_by_density_of_states_microvolt_per_K": {"300 K": 0, "600 K": -8, "900 K": 0}, "undoped_seebeck_coefficient_by_axis_microvolt_per_K": {"a": {"300 K": 61, "600 K": 50, "900 K": 7}, "c": {"300 K": 135, "600 K": 117, "900 K": null}}, "undoped_conductivity_over_relaxation_time_1e18_per_ohm_m_s": {"300 K": 6.1, "600 K": 7.6, "900 K": 11}, "undoped_conductivity_over_relaxation_time_by_axis_1e18_per_ohm_m_s": {"a": {"300 K": 7.9, "600 K": 9.9, "900 K": 14}, "c": {"300 K": 2.6, "600 K": 3.1, "900 K": 4.8}}, "undoped_carriers_of_each_sign_per_cm3": {"300 K": 1.8e+19, "600 K": 3.6e+19, "900 K": 6.9e+19}, "fermi_level_below_the_valence_band_top_eV": {"300 K": [0.04, 0.05, 0.12, 0.42], "600 K": [0.02, 0.03, 0.1, 0.41], "900 K": [0.01, 0.02, 0.07, 0.39]}, "conductivity_mass_in_electron_masses": {"300 K": [0.12, 0.12, 0.21, 0.84], "600 K": [0.21, 0.22, 0.28, 0.83], "900 K": [0.33, 0.33, 0.37, 0.82]}, "seebeck_mass_in_electron_masses": {"300 K": [0.4, 0.41, 0.49, 0.31], "600 K": [0.48, 0.49, 0.5, 0.52], "900 K": [null, null, 0.52, 0.67]}, "highest_power_factor_over_relaxation_time_1e10_W_per_m_K2_s": {"300 K": 5.5, "600 K": 9.1, "900 K": null}, "doping_at_that_power_factor_per_cm3": {"300 K": 6e+19, "600 K": 1e+20, "900 K": null}, "seebeck_coefficient_at_that_power_factor_microvolt_per_K": {"300 K": 71, "600 K": 81, "900 K": null}, "overlap_of_these_bands_eV": 0.11}, "structure": {"cell": {"a": 4.296, "c": 24.32}, "sites": [["Sb", "2c", 0, 0, 0.1301], ["Sb", "2d", "1/3", "2/3", 0.2919], ["Sb", "2d", "1/3", "2/3", 0.5315], ["Te", "2c", 0, 0, 0.3619], ["Te", "2d", "1/3", "2/3", 0.0607], ["Te", "2d", "1/3", "2/3", 0.7888]], "relaxed_in": "r²SCAN+rVV10", "starting_structure": "a calculated one from the Materials Project"}, "ground_state": {"method": "r²SCAN+rVV10", "program": "dft", "energy_above_hull_meV_per_atom": 2, "magnetic_order": "none"}, "notes_on_the_results": {"notes": ["The undoped crystal's own electrons and holes change the coefficient by 10 μV/K or more up to 10¹⁹ per cm³ at 300 K, up to 10²⁰ at 600 K and up to 10²⁰ at 900 K, and the second set's often at heavier doping and lower temperature too. Those values hang on the overlap, and on giving electrons and holes the same relaxation time. r²SCAN can close a real gap. HSE06 gives these bands no gap.", "The bands have an overlap of 0.11 eV, against a gap or overlap of under 0.05 eV without spin–orbit coupling. A narrow gap or an overlap can change much with the method, and these results with it.", "The sums count the calculated bands' states within 1.2 eV of the band edges, with BoltzTraP2's limit on the Fermi function's argument (fd._FD_XMAX) set to 60. For the second set, our script finds the mean squared velocity at each energy in bins of 0.005 meV, on up to eight randomly shifted k-meshes.", "BoltzTraP2 interpolated the bands from 1,531 k-points that symmetry leaves distinct, and misses further points near the edges by about 1 meV. The crystal's lattice planes lie up to 24.3 Å apart, so each k-point near a band edge was put on a line of 16 across the zone, at right angles to those planes. As a check, the sums were repeated with lines of half as many, and with a Fourier series that is smoother from one line to the next, and on a coarser mesh of the interpolated bands, each time with other random shifts. That changes the given tables of Seebeck coefficients and conductivities by 5% or less, with a coefficient's size taken as at least 86 μV/K and at most 500. Any that it changes by over 5%, or doesn't give, is null, as is an axis's coefficient wherever its conductivity is. So is any mass or power factor that rests on one, or itself changes by over 10%, or whose best doping isn't settled.", "If the real crystal has a gap, even HSE06 may leave it too narrow or closed, since the structure was relaxed without one, which can move the bonds that set it.", "The undoped values hang on the overlap, and the coefficient above all on the assumption that electrons and holes have the same relaxation time. At 600 K the two sets disagree even in its sign, so the bands alone don't settle it.", "The highest power factor is sought among the dopings of 10¹⁷ to 10²¹ per cm³ that give the coefficient the carriers' own sign, and leave the Fermi level within 0.5 eV of the overlap. At 300 and 600 K its coefficient is under 100 μV/K in size, so the carriers' own conduction of heat would leave a poor thermoelectric.", "The remaining notes are on the crystal's structure and ground state.", "Learned potentials relaxed some other structures of this formula and put them higher, and DFT didn't calculate them, so one may still be lower.", "The ground state's bands, in r²SCAN+rVV10, touch or overlap only slightly, and that functional can close a real gap."]}, "run_times": {"this_property": ["r²SCAN single point, 2 runs (12 atoms): 6 s (27 k-points) and 11 s (144 k-points) on 4 vCPUs (AMD EPYC).", "r²SCAN single point with band energies, 4 runs (12 atoms, 98 k-points): from 8 s (bands at 40 k-points) to 17 s (bands at 234 k-points) on 16 vCPUs (AMD EPYC), summing to 44 s.", "r²SCAN single point with band energies (12 atoms, 98 k-points, bands at 11 k-points): 14 s on 4 vCPUs (AMD EPYC).", "r²SCAN+SOC single point with band energies, 10 runs (12 atoms, 98 k-points): from 23 s (bands at 19 k-points) to 4.7 min (bands at 204 k-points) on 16 vCPUs, summing to 28 min.", "BoltzTraP2, band interpolation and Boltzmann transport, 4 runs (12 atoms, 14 bands): from 31 s (771 irreducible k-points) to 95 s (1,531 irreducible k-points) on 4 vCPUs (AMD EPYC), summing to 4.7 min.", "Together these used 7.9 vCPU-hours."]}}